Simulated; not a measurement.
{"formula": "FeSnWO6", "space_group": "C2/c", "property": "magnetic ground state among collinear orders", "method": {"name": "r²SCAN+U (U = 2.5 eV on Fe and 3 eV on W)", "program": "dft", "known_error": "On oxides and halides with a U in our tests, it told rightly whether a magnet has a net moment or is an antiferromagnet in 158 of 184, missed measured ordered moments by 0.3 μB on average, and gave an order to 10 of 11 that really have none. Its competing phases and elements may have used any of our builds. Put on one zero, their energies agreed within 0.13 meV per atom in nine of ten, but about one magnetic run in fifty ended in another state."}, "notes": ["The moments are spins alone, and a site's is that within a sphere whose radius is about 0.4 of its atom's shortest bond.", "A label such as O2 counts that element's sites, in the structure's order.", "The values with spin–orbit coupling rest on a further run, with no atom moved and the spins started along c. All the others leave it out.", "In our tests on oxides, the gap in r²SCAN with a U missed measured ones by 0.5 eV on average, and was about as often too wide as too narrow.", "With a U, an order of the d orbitals can distort a crystal far more than it really does."], "caution": "Some of these results are doubtful; see the notes after them.", "structure": {"cell": {"a": 5.09, "b": 8.788, "c": 9.071, "beta": 91.11}, "sites": [["Fe", "4e", 0, 0.3461, 0.25], ["Sn", "4a", 0, 0, 0], ["W", "4e", 0, 0.6638, 0.25], ["O", "8f", 0.1512, 0.1718, 0.6342], ["O", "8f", 0.1669, 0.4813, 0.6249], ["O", "8f", 0.19, 0.1614, 0.1294]], "relaxed_in": "r²SCAN+U (U = 2.5 eV on Fe and 3 eV on W)", "starting_structure": "a calculated one from the Alexandria database"}, "values": {"magnetic_order": "antiferromagnetic", "kind_of_order_is_decided_in_this_method": true, "net_moment_μB_per_formula_unit": 0.0, "site_moments_μB": {"Fe": [3.49, -3.49], "W": [0.04, -0.04], "O2": [0.04, -0.04], "O1": [0.05, -0.05]}, "with_spin_orbit": {"sizes_of_spin_moments_μB": {"Fe": 3.49}}, "without_it_on_the_same_k_points": {"sizes_of_spin_moments_μB": {"Fe": 3.49}}, "list_of_orders": [{"order": "the ground state's order (spins opposed in 2/3 of the Fe–Fe pairs at 5.08 Å, none at 5.28 Å and all at 5.43 Å)", "energy_meV_per_magnetic_atom": -1.5}, {"order": "spins opposed in 2/3 of the Fe–Fe pairs at 5.08 Å, half at 5.28 Å and half at 5.43 Å", "energy_meV_per_magnetic_atom": -1.4}, {"order": "spins opposed in 2/3 of the Fe–Fe pairs at 5.08 Å, all at 5.28 Å and none at 5.43 Å", "energy_meV_per_magnetic_atom": -1.3}, {"order": "spins opposed in 2/3 of the Fe–Fe pairs at 5.08 Å, half at 5.28 Å and all at 5.43 Å", "energy_meV_per_magnetic_atom": -1.0}, {"order": "parallel spins", "energy_meV_per_magnetic_atom": 0}]}, "ground_state": {"method": "r²SCAN+U", "program": "dft", "energy_above_hull_meV_per_atom": 100}, "notes_on_the_results": {"notes": ["By their coarse meshes of k-points, the list's energies can be several meV off.", "The crystal's relaxation began in space group P-31c with 18 atoms in the primitive cell, and didn't keep that symmetry.", "Spins are opposed in 2/3 of the Fe–Fe pairs at 5.08 Å and in none at 5.28 Å. The spins form alternating (100) layers, 2.5 Å apart.", "This is the lowest state found from 11 collinear starts. The list's distances and energies, per Fe, are from rougher runs with fewer k-points, on the structure relaxed from parallel spins. With the full k-points, and relaxed only where that promised a gain, this state lies 1.5 meV per Fe below parallel spins. Relaxing this order promised next to no gain, so its structure is the one to which the parallel start relaxed. The list leaves out further states, from −0.6 up.", "The electrons with a U may settle in several states, and this is the lowest that a search found in this cell. The orbitals with a U have less symmetry than the starting structure, and the atoms were free to follow. A run that starts from free atoms' orbitals, with high parallel spins, ends instead in a metal. That lies 53 meV per atom above the lowest state that a search of the orbitals finds, with both on a starting guess that a learned potential had relaxed and DFT hadn't."]}}